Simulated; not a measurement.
{"formula": "Sr2MnSbO6", "space_group": "I4/m", "property": "orbital make-up of the electronic states", "method": {"name": "r²SCAN+U (U = 1.7 eV on Mn), with Löwdin's projections of the states", "program": "our DFT code", "known_error": "In our tests on eleven compounds of Cr to Ni, VASP's U, which acts on other orbitals than our DFT code's, gave the d states 1 to 9 points more of the valence edge, in one made the lowest empty state another band's, and moved the d states' centre up by up to 0.4 eV and the anion's p down by up to 0.6 in the five where those were compared, while another choice of orbitals often changes a share by 10 to 60% of itself."}, "notes": ["Our DFT code projects the states on free atoms' orbitals, made orthogonal by Löwdin's method, and our own script averages over energy, so counts and shares are approximate.", "A shell's centre is the mean energy of the middle 80% of its filled states, over all its element's atoms, and its marks are the means around their 10% and 90% points. Its count includes its share of the bonds, so a formally empty shell has one too.", "What a shell has below the lowest energy that is counted, as in the 2s bands of N, O and F, is left out, so its count can be short.", "Energies are from the valence-band top, and states are counted down to −12 eV, or −17 for Sb 5s. A shell may have gaps between its marks, so its centre is a mean and needn't be a level. Weight in a distant band can pull a mark far out, and the centre too.", "The U lowers the filled states of the shell that it acts on and raises the empty ones, so these figures depend on its size.", "The shares of the highest filled and the lowest empty state are means over any states that are degenerate with them. Those within 0.3 eV can differ, since a flatter band nearby can outweigh that state.", "The rest of the states lies in shells that aren't named, such as most elements' outer s, or in no orbital, as between the atoms. Most metals' empty p shells aren't projected on, so their neighbours' counts and shares take in part of that weight.", "The empty d shell of Sr is projected on for the shares, and not for the counts.", "The d shell of Sr is wide enough to take in part of the neighbours' states, so its weight in the filled states can be too high.", "These states are calculated without spin–orbit coupling, which would split Sb 5p.", "The remaining notes are on the crystal's structure and ground state.", "In our tests on oxides, the gap in r²SCAN with a U missed measured ones by 0.5 eV on average, and was about as often too wide as too narrow.", "r²SCAN+U can choose the wrong magnetic order, or give one to a crystal that really has none."], "caution": "The crystal's structure or ground state is in some doubt; see the notes after the results.", "structure": {"cell": {"a": 5.459, "c": 8.385}, "sites": [["Sr", "4d", 0, 0.5, 0.25], ["Mn", "2a", 0, 0, 0], ["Sb", "2b", 0, 0, 0.5], ["O", "4e", 0, 0, 0.2665], ["O", "8h", 0.1999, 0.2915, 0]], "relaxed_in": "r²SCAN+U (U = 1.7 eV on Mn)", "starting_structure": "a calculated one from the Materials Project"}, "values": {"filled_shells": {"Mn 3d": {"electrons_per_atom": 4.9, "centre_eV": -3.95, "lower_mark_eV": -5.9, "upper_mark_eV": -1.3}, "Sb 5s": {"electrons_per_atom": 0.7, "centre_eV": -8.99, "lower_mark_eV": -9.3, "upper_mark_eV": -7.0}, "Sb 5p": {"electrons_per_atom": 1.0, "centre_eV": -5.69, "lower_mark_eV": -6.6, "upper_mark_eV": -3.2}, "O 2p": {"electrons_per_atom": 5.2, "centre_eV": -3.12, "lower_mark_eV": -6.1, "upper_mark_eV": -1.5}}, "shares_within_0.3_eV_of_the_valence_band_top_percent": {"O 2p": 55, "Mn 3d": 38, "Sb 5p": 1, "Sb 5s": 1, "the rest": 5}, "shares_within_0.3_eV_of_the_conduction_band_bottom_percent": {"Mn 3d": 48, "O 2p": 36, "Sb 5s": 6, "Sb 5p": 1, "the rest": 8}, "shares_of_the_highest_filled_state_percent": {"O 2p": 57, "Mn 3d": 37, "Sb 5s": 1, "the rest": 5}, "shares_of_the_lowest_empty_state_percent": {"Mn 3d": 46, "O 2p": 37, "Sb 5s": 9, "the rest": 8}, "other_spins_edge_below_the_valence_band_top_eV": 1.21, "other_spins_edge_above_the_conduction_band_bottom_eV": 1.35, "top_and_bottom_have_opposite_spins": false}, "ground_state": {"method": "r²SCAN+U", "program": "our DFT code", "energy_above_hull_meV_per_atom": 0, "magnetic_order": "ferromagnetic"}, "notes_on_the_results": {"notes": ["The remaining notes are on the crystal's structure and ground state.", "The gap depends on the magnetic order: on the k-points of the final runs in r²SCAN+U, an order with opposed spins at +8.4 meV per Mn has a gap about 0.5 eV wider than the given order's.", "The electrons with a U may settle in several states, and this is the lowest that a search found in this cell."]}, "run_times": {"this_property": ["Our DFT code, r²SCAN+U single point with density of states, 2 runs (10 atoms, 7×7×7 k-mesh, 13×13×13 k-mesh for the density of states, spin-polarised): 19 to 30 s each on 16 vCPUs (AMD EPYC).", "Of these, the runs added for the analysis of the shells (methods run: r²SCAN+U) used 5.1 vCPU-minutes.", "Of these, the runs added for the analysis of the band edges (methods run: r²SCAN+U) used 8.0 vCPU-minutes.", "A calculation may also rest on runs that weren't added for it."]}}